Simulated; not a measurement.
{"formula": "Rh4ZnAl3", "space_group": "I4/mmm", "property": "optical response and colour of a metal", "method": {"name": "r²SCAN", "program": "dft", "known_error": "In our tests on 21 metals, its reflectance near 633 nm missed the measured one by 4 percentage points in the median, but by 19 to 28 in copper, TiN and AuAl₂, and in an earlier test by 38 in VN."}, "notes": ["The spectrum is that of independent particles, without local fields or spin–orbit coupling. The free electrons' damping isn't calculated, but taken as 0.1 eV. The transitions between bands are smeared by 0.1 eV, and their lifetimes, which would smooth peaks and dips, are left out.", "A reflectance is a flat surface's at normal incidence, and the colour is that of its mirror reflection in daylight. They and ε are means over polarisations. The film is free-standing and has that mean ε, and the sunlight is AM1.5G. The sphere is far smaller than the wavelength, and a value for a range is a mean over photon energy.", "The lowest plasmon is taken as the first energy at which ε₁ rises through zero with an ε₂ under 2, or under 5 if that zero is sharp. The strongest peak of energy loss can lie far higher. Over 8 eV ε₁ often grazes zero, so the plasmon can be many eV wide, and another zero could have counted. Its energy hasn't been tested against measurement."], "structure": {"cell": {"a": 4.209, "c": 11.913}, "sites": [["Rh", "8g", 0, 0.5, 0.1264], ["Zn", "2a", 0, 0, 0], ["Al", "2b", 0, 0, 0.5], ["Al", "4e", 0, 0, 0.2484]], "relaxed_in": "r²SCAN", "starting_structure": "a guess, made by putting other elements into another crystal's structure, and relaxing or resizing it with learned potentials"}, "values": {"unscreened_plasma_energy_of_free_electrons_eV": 4.91, "least_unscreened_plasma_energy_over_polarisations_eV": 4.77, "polarisation_of_plasmon_and_onset": "none, as they are those of the mean ε", "lowest_plasmon_eV": 19.65, "interband_onset_eV": null, "reflectance_percent": {"450 nm": 48, "550 nm": 49, "633 nm": 51, "650 nm": 52}, "permittivity_at_633_nm": {"ε1": 0.85, "ε2": 18}, "interband_ε2": {"0.5 eV": 15, "0.75 eV": 15, "1 eV": 19, "1.25 eV": 22, "1.5 eV": 21, "2 eV": 17, "3 eV": 13, "5 eV": 4.3}, "colour_CIELAB": {"L*": 76, "a*": 1, "b*": 2, "C*": 2}, "sunlight_absorbed_by_an_opaque_piece_percent": 46, "daylight_through_a_10_nm_film_percent": 27, "width_of_hyperbolic_range_eV": 0.0, "absorption_of_a_small_sphere_in_water_um2_per_um3": {"400 to 700 nm": 16, "700 to 1350 nm": 6.2}, "mean_interband_ε2_from_800_to_2500_nm": 19}, "ground_state": {"method": "r²SCAN", "program": "dft", "energy_above_hull_meV_per_atom": 0, "magnetic_order": "none"}, "notes_on_the_results": {"notes": ["The free electrons' plasma energy is 4.91 eV (5.0 across c and 4.8 along c). The mean ε₁ first rises through zero at 1.00 eV, but with an ε₂ of 21 that is too damped to count as a plasmon. The lowest zero that is sharp, or has little loss, is the plasmon at 19.65 eV.", "Up to 8 eV, the mean ε₂ of the transitions between bands has local peaks of 22 at 1.3 eV and 9.8 at 6.3 eV. It is already over 1 at 0.3 eV, the lowest energy that is looked at, so no onset is given. A clear window, in which it stays under 1 just above the plasmon, is looked for only where the plasmon lies under 5 eV.", "Between 0.5 and 5 eV, a small sphere of it in water absorbs with its most prominent peak at 4.52 eV, where its cross-section for each volume is 65 μm² per μm³ and ε is −0.27 + 5.4i. The sphere's plasmon needs ε₁ near −3.5 and a small ε₂.", "From 2.76 eV to 2.90 eV, ε₁ is negative for one polarisation and positive for another, and that is the widest of several such stretches. But to count as hyperbolic it has to be larger in size than ε₂ in both, and no such range is 0.05 eV wide. Within that stretch it comes nearest at 2.84 eV, where ε is −0.39 + 14i across c and 0.43 + 14i along c."]}, "run_times": {"this_property": ["r²SCAN single point with independent-particle optics (8 atoms, 576 k-points, 99 bands, k·p interpolation between the k-points): 75 s on 4 vCPUs (AMD EPYC)."]}}